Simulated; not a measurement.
{"formula": "Pd9Ga2Te", "space_group": "P4/mmm", "property": "Bader charges", "method": {"name": "r²SCAN, with Bader's analysis of the density", "program": "our DFT code", "known_error": "In our tests on over 100 crystals, our DFT code's and VASP's mean charges of an element differed by 0.01 e in the median, and by about 0.3 e at most, in perchlorates, where our DFT code's match a calculation with all the electrons."}, "notes": ["Sites are numbered by element in the order of the structure's list, and are given only where an element's atoms differ by 0.05 e or more.", "A Bader charge is not an oxidation state: in a salt it's usually smaller, and in an alloy it also counts how the atoms share the space.", "Our own script averages the atoms' charges, and gives any maximum of the density on a bond between two like atoms of a non-metal or metalloid to those atoms.", "Electrons between the atoms, as in an electride, count as an atom's unless the density has a maximum there.", "The values leave out spin–orbit coupling."], "values": {"mean_charges_e": {"Pd": -0.19, "Ga": 0.67, "Te": 0.4}, "charges_of_unlike_sites_e": {"Pd1": -0.13, "Pd2": -0.26, "Pd3": -0.21, "Pd4": -0.17}, "mean_basin_volumes_Å3": {"Pd": 15.7, "Ga": 12.2, "Te": 18.4}}, "structure": {"cell": {"a": 3.958, "c": 11.721}, "sites": [["Pd", "1a", 0, 0, 0], ["Pd", "2e", 0, 0.5, 0.5], ["Pd", "2g", 0, 0, 0.3372], ["Pd", "4i", 0, 0.5, 0.1764], ["Ga", "2h", 0.5, 0.5, 0.3433], ["Te", "1c", 0.5, 0.5, 0]], "relaxed_in": "r²SCAN", "starting_structure": "a calculated one from the Alexandria database"}, "ground_state": {"method": "r²SCAN", "program": "our DFT code", "energy_above_hull_meV_per_atom": 59, "magnetic_order": "none"}, "run_times": {"this_property": ["Our DFT code, r²SCAN single point with Bader charges (12 atoms, 486 k-points): 38 s on 4 vCPUs (AMD EPYC)."]}}